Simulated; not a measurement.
{"guest": "Sb", "face": "NiAl(110)", "about": "Sb in place of Al, from the face inwards. That bears on whether it gathers at the face of a growing film of NiAl, or is buried in it. The face was cut from the crystal with a = 2.88 Å, with Al and Ni outermost.", "method": "Plane-wave PAW DFT in VASP 6.6.1, with its usual datasets at 450 eV. rev-vdW-DF2 made the structures, from the proposals of the learned potential PET-MAD. RPBE, BEEF-vdW and r²SCAN+rVV10 are single points on those, with all lengths scaled to each one's own lattice. The face is an ideal one, in a small cell with no other defect, and energies are electronic unless they say otherwise. The slab is Al36Ni36, 10.3 Å thick with its lowest 24 atoms held, in a cell of 0.70 nm² by 23.7 Å. Its k-mesh is 3×3 for structures and 4×4 shifted for energies, which are extrapolated from a Gaussian smearing of 0.2 eV, and have a dipole correction. The slab's runs have no spin, and each state was tested for a magnet from one start in rev-vdW-DF2. Against rev-vdW-DF2's, lengths are +1.3% in RPBE, +0.7% in BEEF-vdW, -0.7% in r²SCAN+rVV10. The guest is counted from SbH3 less 3/2 H2, in the gas, and the atom that it replaces from solid Al, which needn't be in equilibrium with this compound.", "search": "One Al atom was replaced in each of 3 of its planes. At each site, PET-MAD relaxed 32 starts up to 1.5 Å off the site, and DFT the lowest one or two that stayed within 2.4 Å of it and left the other atoms on theirs. Any structure in which whole planes of the film had slid was set aside, even if lower, since these values are for the unfaulted film. The guest may be lower between the atoms, on top of the face, or where a neighbour has filled the site, none of which is sought here, and nor is any barrier.", "known_errors": ["Our check against measurements, mostly quoted ones, had only lone atoms in pure metals, with no halogen and only two on a lattice site. It added the interstitials' zero-point energies. For the deepest H's energy against the enthalpy of solution in the bulk, in 14 cases (H), rev-vdW-DF2 was off by a mean 0.11 eV (24% of their mean size), and by 21% in the changes between them, which met our mark. The first figure is 42% in RPBE, 52% in BEEF-vdW and 23% in r²SCAN+rVV10. For the face's state against the deepest, beside the enthalpy of segregation, in 15 cases (C, S, Si and H), rev-vdW-DF2 was off by a mean 0.29 eV (23% of their mean size), and by 56% in the changes between them, which missed our mark. The first figure is 25% in RPBE, 25% in BEEF-vdW and 30% in r²SCAN+rVV10. Those on a lattice site were off by 0.70 eV (50%) and 0.75 eV (79%), against measurements that we had marked beforehand as weak.", "In random samples, the differences between a case's states and tops moved by a mean 0.01 eV (1% of their mean size) and at most 0.10 eV, in 174 cases, with two more k-points each way in rev-vdW-DF2. Lone atoms' formation energies then moved by a mean 0.01 eV (1% of their mean size) and at most 0.14 eV, in 171 cases. The Bader charges' grid wasn't tested.", "Our DFT code, a second code with its own datasets, differed on the energies between states and tops by a mean 0.02 eV (1% of their mean size) and at most 0.14 eV, in 122 cases, and in r²SCAN+rVV10 by a mean 0.02 eV (1% of their mean size) and at most 0.15 eV, in 122 cases. It didn't repeat the formation energies.", "On lattice sites, a larger slab moved those differences in rev-vdW-DF2 by a mean 0.11 eV (13% of their mean size) and at most 0.53 eV, in 18 cases, and the formation energies by a mean 0.09 eV (5% of their mean size) and at most 0.59 eV, in 20 cases.", "Between the atoms, a larger slab moved those differences in rev-vdW-DF2 by a mean 0.08 eV (4% of their mean size) and at most 0.37 eV, in 9 cases, and the formation energies by a mean 0.05 eV (4% of their mean size) and at most 0.20 eV, in 9 cases.", "With three times the starts, on the same potential, 1 of 119 states and 1 of 15 tops were new or over 0.05 eV lower."], "sites": [{"site_under_the_outermost_atoms_Å": 0.0, "the_guest_lies": "in the site", "formation_energy_eV": {"rev-vdW-DF2": -1.43, "RPBE": -1.01, "BEEF-vdW": -1.35, "r²SCAN+rVV10": -1.4, "range": "0.42 eV, 32% of their mean size", "signs": "agree"}, "energy_over_that_at_4.2_Å_eV": {"rev-vdW-DF2": -2.07, "RPBE": -2.09, "BEEF-vdW": -2.11, "r²SCAN+rVV10": -2.22, "range": "0.15 eV, 7% of their mean size", "signs": "agree"}, "in_rev-vdW-DF2": {"move_off_the_site_Å": 0.46, "height_over_the_clean_face's_outermost_atoms_Å": 0.46, "nearest_neighbours_Å": {"Ni": [2.6, 2.6, 2.6, 2.61, 2.92, 2.92], "Al": [2.98, 2.98]}, "bader_charge_e": 0.02, "largest_move_of_a_film_atom_Å": 0.07, "it_and_its_neighbours_Å": "Sb 0.00 0.00 0.46; Ni 2.41 -0.68 -0.20; Ni -2.42 0.68 -0.20; Ni 1.45 2.06 -0.20; Ni -1.45 -2.06 -0.20; Ni -0.47 1.32 -2.10; Ni 0.47 -1.32 -2.10; Al 0.98 -2.77 -0.04; Al -0.98 2.77 -0.04"}}, {"site_under_the_outermost_atoms_Å": 2.1, "the_guest_lies": "in the site", "formation_energy_eV": {"rev-vdW-DF2": 0.42, "RPBE": 0.87, "BEEF-vdW": 0.56, "r²SCAN+rVV10": 0.64, "range": "0.45 eV, 72% of their mean size", "signs": "agree"}, "energy_over_that_at_4.2_Å_eV": {"rev-vdW-DF2": -0.21, "RPBE": -0.2, "BEEF-vdW": -0.21, "r²SCAN+rVV10": -0.18, "range": "0.03 eV, 15% of their mean size", "signs": "agree"}, "in_rev-vdW-DF2": {"move_off_the_site_Å": 0.07, "height_over_the_clean_face's_outermost_atoms_Å": -2.06, "nearest_neighbours_Å": {"Ni": [2.5, 2.5, 2.55, 2.55, 2.56, 2.56, 2.6, 2.6], "Al": [2.94, 2.94, 2.97, 2.97, 3.02, 3.02]}, "bader_charge_e": 0.01, "largest_move_of_a_film_atom_Å": 0.15, "it_and_its_neighbours_Å": "Sb 0.00 0.00 -2.06; Ni -0.51 1.46 -0.09; Ni 0.52 -1.46 -0.09; Ni -1.45 -2.10 -2.12; Ni 1.45 2.10 -2.12; Ni -2.46 0.73 -2.12; Ni 2.46 -0.73 -2.12; Ni 0.50 -1.40 -4.19; Ni -0.49 1.40 -4.19; Al 0.98 -2.77 -2.10; Al -0.98 2.77 -2.10; Al -1.95 -0.69 -4.19; Al 1.95 0.69 -4.19; Al -1.95 -0.68 0.14; Al 1.95 0.69 0.14"}}, {"site_under_the_outermost_atoms_Å": 4.2, "the_guest_lies": "in the site", "formation_energy_eV": {"rev-vdW-DF2": 0.63, "RPBE": 1.07, "BEEF-vdW": 0.76, "r²SCAN+rVV10": 0.82, "range": "0.44 eV, 54% of their mean size", "signs": "agree"}, "in_rev-vdW-DF2": {"move_off_the_site_Å": 0.04, "height_over_the_clean_face's_outermost_atoms_Å": -4.13, "nearest_neighbours_Å": {"Ni": [2.56, 2.56, 2.57, 2.57, 2.57, 2.57, 2.58, 2.58], "Al": [2.94, 2.94, 2.95, 2.95, 2.95, 2.95]}, "bader_charge_e": -0.07, "largest_move_of_a_film_atom_Å": 0.12, "it_and_its_neighbours_Å": "Sb 0.00 0.00 -4.13; Ni 1.46 2.10 -4.12; Ni -1.46 -2.10 -4.12; Ni 0.50 -1.41 -2.04; Ni -0.50 1.41 -2.04; Ni -2.47 0.71 -4.13; Ni 2.47 -0.71 -4.13; Ni -0.50 1.39 -6.24; Ni 0.50 -1.39 -6.24; Al -0.98 2.77 -4.13; Al 0.98 -2.77 -4.13; Al -1.96 -0.69 -6.22; Al 1.96 0.69 -6.22; Al 1.96 0.69 -2.03; Al -1.96 -0.69 -2.03"}}], "run_times": ["rev-vdW-DF2 single points on a crystal at several volumes in VASP, 2 runs (1 to 2 atoms): 364 to 381 s each on 16 vCPUs (AMD EPYC).", "RPBE single points on a crystal at several volumes in VASP, 2 runs (1 to 2 atoms): 19 to 28 s each on 16 vCPUs (AMD EPYC).", "BEEF-vdW single points on a crystal at several volumes in VASP, 2 runs (1 to 2 atoms): 347 to 385 s each on 16 vCPUs (AMD EPYC).", "r²SCAN+rVV10 single points on a crystal at several volumes in VASP, 2 runs (1 to 2 atoms): 86 to 100 s each on 16 vCPUs (AMD EPYC).", "a search with the learned potential PET-MAD, 4 runs (72 atoms): 53 to 68 s each on 16 vCPUs (AMD EPYC).", "rev-vdW-DF2 relaxation of a slab in VASP, with the learned potential PET-MAD choosing the steps, 5 runs (72 atoms): 618 to 988 s each on 16 vCPUs (AMD EPYC, Intel Xeon).", "rev-vdW-DF2 single point on a slab in VASP, with Bader's charges by critic2, 4 runs (72 atoms): 453 to 571 s each on 16 vCPUs (AMD EPYC, Intel Xeon).", "RPBE, BEEF-vdW and r²SCAN+rVV10 single points on a slab in VASP, 4 runs (72 atoms): 1,589 to 2,579 s each on 16 vCPUs (AMD EPYC, Intel Xeon).", "rev-vdW-DF2 test for spin in VASP, 4 runs (72 atoms): 1,270 to 2,599 s each on 16 vCPUs (AMD EPYC, Intel Xeon).", "rev-vdW-DF2 relaxation of a molecule, and its single points in four functionals, in VASP, 2 runs (2 to 4 atoms): 132 to 213 s each on 16 vCPUs (AMD EPYC)."]}